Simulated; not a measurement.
{"formula": "LaAuSn", "space_group": "F-43m", "property": "elastic stiffness", "method": {"name": "r²SCAN, from the stresses under strains of about 1% with the atoms relaxed, at 0 K", "program": "dft", "known_error": "In our tests of r²SCAN on semiconductors and insulators without moments, the bulk modulus was typically 6% from the measured one (167 crystals), and the shear modulus 4%, mostly too high (57). The strained cells have tetrahedra with Blöchl's correction."}, "notes": ["The constants are the independent ones, in Voigt's notation.", "The first three moduli are a polycrystal's, as Hill's means of Reuss's and Voigt's bounds, and they give the sound speeds and the Debye temperature. The hydrostatic bulk modulus is a single crystal's, in the limit of zero pressure. The minimum conductivity is Cahill's estimate of what vibrations alone would carry in the same solid fully disordered, at high temperature, and isn't the crystal's.", "An elastically stable crystal can still have unstable vibrations.", "The values leave out spin–orbit coupling.", "The remaining notes are on the crystal's structure and ground state.", "The ground state's two gaps alone don't show whether spin–orbit coupling has inverted the bands.", "In an intermetallic compound, boride, carbide or silicide of a transition metal, the gap in r²SCAN can be too wide as well as too narrow.", "With spin–orbit coupling a gap in r²SCAN is usually too narrow, unless the bands are inverted, so it needn't be nearer the real one than the gap without."], "values": {"bulk_modulus_GPa": 75.2, "shear_modulus_GPa": 30.3, "young_modulus_GPa": 80.2, "poisson_ratio": 0.32, "elastically_stable": true, "elastic_constants_GPa": {"C11": 127, "C12": 49.0, "C44": 25.5}, "density_g_per_cm3": 8.93, "hydrostatic_bulk_modulus_GPa": 75.2, "bulk_modulus_bounds_GPa": [75.2, 75.2], "shear_modulus_bounds_GPa": [29.7, 31.0], "universal_anisotropy_index": 0.21, "bulk_over_shear_modulus": 2.48, "young_moduli_along_x_y_z_GPa": [100, 100, 100], "linear_compressibilities_along_x_y_z_per_TPa": [4.44, 4.44, 4.44], "longitudinal_sound_speed_km_per_s": 3.6, "transverse_sound_speed_km_per_s": 1.84, "mean_sound_speed_km_per_s": 2.07, "debye_temperature_K": 202, "minimum_lattice_thermal_conductivity_W_per_m_K": 0.44}, "structure": {"cell": {"a": 6.967}, "sites": [["La", "4a", 0, 0, 0], ["Au", "4c", 0.25, 0.25, 0.25], ["Sn", "4b", 0.5, 0.5, 0.5]], "relaxed_in": "r²SCAN", "starting_structure": "a calculated one from the Open Quantum Materials Database"}, "ground_state": {"method": "r²SCAN", "program": "dft", "energy_above_hull_meV_per_atom": 0, "magnetic_order": "none"}, "run_times": {"this_property": ["r²SCAN relaxation in a fixed cell for the elastic constants, 2 runs (3 atoms, 15×15×15 k-mesh, 3 steps): 15 to 16 s each on 16 vCPUs (AMD EPYC)."]}}